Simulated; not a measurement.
{"formula": "KCdZn2(BO3)2F", "space_group": "P-31c", "property": "phonon spectrum", "method": {"name": "harmonic phonons by finite displacements in r²SCAN", "program": "The DFT code for the forces and phonopy 4.13 for the interpolation, with our own scripts for the force constants and sums", "known_error": "In our tests of r²SCAN on insulators without moments, the highest optical frequency at Γ, without any longitudinal shift, was typically 1.3% from the measured one (91 crystals) and the entropy at 298 K 1.2% (62), with nine in ten within about 6 and 4%, but one soft polar mode was 30% too low."}, "notes": ["The force constants are from frozen waves at 4 distinct wavevectors, on a superlattice that is at least 10 Å across.", "The LO–TO splitting is from Born charges and ε∞ found by perturbation theory with r²SCAN.", "The optical frequencies at Γ are without the shift of the longitudinal modes.", "The sums over the modes are given whether or not the crystal survives to each temperature, and leave out anharmonicity and thermal expansion.", "An instability between the calculated wavevectors could be missed, as could a weak one to a uniform strain.", "The Debye temperature is that of a Debye spectrum with the same mean frequency, and can lie far from the usual one, which rests on the sound waves.", "The dispersion's lines are in the reciprocal axes of the conventional cell, and run from Γ up to the wave that doubles the primitive cell. A point with * is interpolated, which is least sure for the lowest branches, and can make a real mode imaginary. At ζ = 0 the longitudinal modes have their shift for that direction.", "The remaining notes are on the crystal's structure and ground state.", "The gap in r²SCAN is typically 20 to 30% too narrow, by our tests."], "structure": {"cell": {"a": 5.026, "c": 15.094}, "sites": [["K", "2a", 0, 0, 0.25], ["Cd", "2b", 0, 0, 0], ["Zn", "4f", "1/3", "2/3", 0.1165], ["B", "4f", "1/3", "2/3", 0.5953], ["O", "12i", 0.0671, 0.3856, 0.5956], ["F", "2c", "1/3", "2/3", 0.25]], "relaxed_in": "r²SCAN", "starting_structure": "a measured one from the Crystallography Open Database"}, "values": {"has_imaginary_modes": false, "highest_frequency_cm-1": 1356, "optical_frequencies_at_gamma_cm-1": [39, 39, 63, 63, 91, 91, 92, 94, 94, 100, 100, 105, 112, 112, 119, 119, 128, 129, 129, 139, 142, 143, 143, 181, 190, 204, 207, 207, 209, 209, 219, 219, 220, 220, 252, 255, 267, 333, 333, 333, 333, 338, 338, 338, 338, 391, 437, 440, 453, 473, 490, 668, 668, 668, 668, 670, 670, 671, 671, 718, 726, 726, 737, 951, 951, 951, 951, 1242, 1242, 1243, 1243, 1243, 1243, 1244, 1244], "highest_longitudinal_frequency_at_gamma_cm-1": 1356, "frequencies_at_zone_boundary_cm-1": {"A": [24, 24, 24, 24, 52, 52, 76, 76, 76, 76, 99, 99, 99, 99, 114, 114, 114, 114, 129, 129, 137, 137, 137, 137, 146, 146, 187, 187, 208, 208, 208, 208, 220, 220, 220, 220, 253, 253, 264, 264, 333, 333, 333, 333, 338, 338, 338, 338, 431, 431, 448, 448, 488, 488, 668, 668, 668, 668, 671, 671, 671, 671, 726, 726, 736, 736, 951, 951, 951, 951, 1242, 1242, 1242, 1242, 1243, 1243, 1243, 1243], "M": [63, 64, 84, 86, 90, 94, 95, 97, 97, 99, 101, 107, 107, 110, 111, 119, 121, 123, 126, 133, 135, 136, 138, 146, 150, 153, 172, 187, 187, 188, 203, 221, 224, 227, 233, 237, 238, 239, 264, 265, 333, 346, 350, 366, 367, 367, 376, 376, 417, 421, 424, 428, 441, 444, 651, 652, 654, 655, 665, 666, 666, 666, 718, 718, 723, 723, 952, 953, 953, 954, 1259, 1261, 1266, 1269, 1295, 1308, 1318, 1335], "L": [67, 67, 77, 77, 89, 89, 97, 97, 98, 98, 105, 105, 117, 117, 121, 121, 122, 122, 126, 126, 131, 131, 141, 141, 150, 150, 179, 179, 194, 194, 206, 206, 231, 231, 231, 231, 241, 241, 264, 264, 337, 337, 360, 360, 367, 367, 376, 376, 419, 419, 426, 426, 442, 442, 651, 651, 654, 654, 666, 666, 666, 666, 718, 718, 723, 723, 953, 953, 954, 954, 1260, 1260, 1267, 1267, 1300, 1300, 1328, 1328]}, "dispersion_cm-1": {"(ζ, 0, 0)": {"ζ = 0": [0, 0, 0, 39, 39, 63, 63, 91, 91, 92, 94, 94, 100, 102, 105, 112, 112, 119, 119, 128, 129, 137, 139, 142, 143, 154, 181, 190, 204, 207, 207, 209, 209, 219, 220, 220, 224, 252, 255, 267, 333, 333, 333, 333, 338, 338, 338, 391, 404, 437, 440, 453, 473, 490, 668, 668, 668, 668, 670, 670, 671, 679, 718, 725, 726, 737, 951, 951, 951, 951, 1242, 1242, 1243, 1243, 1243, 1243, 1244, 1356], "ζ = 1/4*": [42, 61, 65, 76, 76, 78, 88, 99, 99, 101, 101, 108, 110, 115, 117, 121, 122, 123, 128, 132, 133, 139, 140, 142, 142, 147, 181, 187, 187, 191, 204, 204, 208, 222, 223, 234, 236, 244, 257, 261, 326, 336, 344, 348, 348, 357, 357, 377, 410, 427, 435, 450, 456, 465, 658, 659, 663, 663, 667, 668, 668, 673, 718, 720, 724, 726, 950, 951, 951, 953, 1249, 1250, 1255, 1258, 1271, 1283, 1303, 1348], "ζ = 1/2": [63, 64, 84, 86, 90, 94, 95, 97, 97, 99, 101, 107, 107, 110, 111, 119, 121, 123, 126, 133, 135, 136, 138, 146, 150, 153, 172, 187, 187, 188, 203, 221, 224, 227, 233, 237, 238, 239, 264, 265, 333, 346, 350, 366, 367, 367, 376, 376, 417, 421, 424, 428, 441, 444, 651, 652, 654, 655, 665, 666, 666, 666, 718, 718, 723, 723, 952, 953, 953, 954, 1259, 1261, 1266, 1269, 1295, 1308, 1318, 1335]}, "(ζ, ζ, 0)": {"ζ = 0": [0, 0, 0, 39, 39, 63, 63, 91, 91, 92, 94, 94, 100, 102, 105, 112, 112, 119, 119, 128, 129, 137, 139, 142, 143, 154, 181, 190, 204, 207, 207, 209, 209, 219, 220, 220, 224, 252, 255, 267, 333, 333, 333, 333, 338, 338, 338, 391, 404, 437, 440, 453, 473, 490, 668, 668, 668, 668, 670, 670, 671, 679, 718, 725, 726, 737, 951, 951, 951, 951, 1242, 1242, 1243, 1243, 1243, 1243, 1244, 1356], "ζ = 1/3*": [70, 70, 76, 80, 81, 81, 88, 88, 100, 100, 105, 107, 107, 109, 119, 119, 124, 126, 130, 130, 135, 145, 145, 148, 159, 162, 171, 171, 204, 204, 217, 217, 221, 228, 228, 240, 240, 242, 252, 266, 323, 323, 338, 338, 382, 382, 403, 404, 420, 420, 422, 422, 435, 435, 649, 649, 659, 659, 660, 660, 662, 662, 718, 718, 723, 723, 955, 955, 955, 955, 1264, 1269, 1289, 1289, 1296, 1296, 1310, 1316], "ζ = 1/2": [63, 64, 84, 86, 90, 94, 95, 97, 97, 99, 101, 107, 107, 110, 111, 119, 121, 123, 126, 133, 135, 136, 138, 146, 150, 153, 172, 187, 187, 188, 203, 221, 224, 227, 233, 237, 238, 239, 264, 265, 333, 346, 350, 366, 367, 367, 376, 376, 417, 421, 424, 428, 441, 444, 651, 652, 654, 655, 665, 666, 666, 666, 718, 718, 723, 723, 952, 953, 953, 954, 1259, 1261, 1266, 1269, 1295, 1308, 1318, 1335]}, "(0, 0, ζ)": {"ζ = 0": [0, 0, 0, 39, 39, 63, 63, 91, 91, 92, 94, 94, 100, 100, 105, 112, 112, 119, 119, 129, 129, 133, 139, 143, 143, 161, 181, 190, 207, 207, 209, 209, 219, 219, 220, 220, 252, 255, 260, 267, 333, 333, 333, 333, 338, 338, 338, 338, 428, 437, 440, 453, 486, 490, 668, 668, 668, 668, 670, 670, 671, 671, 725, 726, 736, 737, 951, 951, 951, 951, 1242, 1242, 1243, 1243, 1243, 1243, 1244, 1244], "ζ = 1/4*": [12, 12, 26, 34, 34, 68, 68, 75, 85, 85, 97, 97, 100, 100, 112, 112, 117, 117, 118, 132, 132, 132, 140, 141, 141, 156, 183, 189, 207, 207, 209, 209, 219, 219, 220, 220, 252, 254, 262, 266, 333, 333, 333, 333, 338, 338, 338, 338, 429, 434, 443, 452, 487, 489, 668, 668, 668, 668, 671, 671, 671, 671, 726, 726, 736, 736, 951, 951, 951, 951, 1242, 1242, 1243, 1243, 1243, 1243, 1244, 1244], "ζ = 1/2": [24, 24, 24, 24, 52, 52, 76, 76, 76, 76, 99, 99, 99, 99, 114, 114, 114, 114, 129, 129, 137, 137, 137, 137, 146, 146, 187, 187, 208, 208, 208, 208, 220, 220, 220, 220, 253, 253, 264, 264, 333, 333, 333, 333, 338, 338, 338, 338, 431, 431, 448, 448, 488, 488, 668, 668, 668, 668, 671, 671, 671, 671, 726, 726, 736, 736, 951, 951, 951, 951, 1242, 1242, 1242, 1242, 1243, 1243, 1243, 1243]}}, "density_of_states": {"bin_width_cm-1": 100, "percent_of_modes": [12, 26, 13, 10, 8, 0, 10, 5, 0, 5, 0, 0, 8, 3]}, "mean_frequency_cm-1": 431, "mean_frequency_by_element_cm-1": {"K": 111, "Cd": 131, "Zn": 194, "B": 897, "O": 492, "F": 223}, "debye_temperature_of_the_mean_frequency_K": 826, "widest_gap_cm-1": 286, "branch_groups": [{"branches": 40, "range_cm-1": [0, 267], "kinetic_energy_percent": {"O": 33, "Zn": 25, "K": 15, "Cd": 15, "F": 10}}, {"branches": 14, "range_cm-1": [320, 490], "kinetic_energy_percent": {"O": 62, "Zn": 13, "F": 13, "B": 10}}, {"branches": 8, "range_cm-1": [648, 679], "kinetic_energy_percent": {"O": 91}}, {"branches": 4, "range_cm-1": [718, 737], "kinetic_energy_percent": {"B": 78, "O": 22}}, {"branches": 4, "range_cm-1": [950, 955], "kinetic_energy_percent": {"O": 99}}, {"branches": 8, "range_cm-1": [1241, 1356], "kinetic_energy_percent": {"B": 73, "O": 27}}], "zero_point_energy_meV_per_atom": 80.1, "vibrational_free_energy_meV_per_atom": {"50 K": 80, "100 K": 78, "200 K": 66, "298 K": 47, "600 K": -44, "1000 K": -217}, "vibrational_entropy_J_per_K_mol_atoms": {"50 K": 2.0, "100 K": 6.7, "200 K": 15.1, "298 K": 21.6, "600 K": 35.6, "1000 K": 47.3}, "isochoric_heat_capacity_J_per_K_mol_atoms": {"50 K": 4.4, "100 K": 9.4, "200 K": 14.7, "298 K": 17.7, "600 K": 22.0, "1000 K": 23.7}, "isochoric_specific_heat_at_298_K_J_per_g_K": 0.55, "mean_on_site_force_constant_N_per_m": {"K": 31, "Cd": 147, "Zn": 202, "B": 618, "O": 330, "F": 82}, "rms_displacement_along_one_axis_at_298_K_Å": {"K": 0.135, "Cd": 0.087, "Zn": 0.089, "B": 0.085, "O": 0.104, "F": 0.16}, "rms_displacement_along_one_axis_at_0_K_Å": {"K": 0.064, "Cd": 0.038, "Zn": 0.043, "B": 0.054, "O": 0.061, "F": 0.079}, "rms_displacement_by_axis_at_298_K_Å": {"K": {"c": 0.125, "perpendicular to c": 0.14}, "Cd": {"c": 0.093, "perpendicular to c": 0.084}, "Zn": {"c": 0.1, "perpendicular to c": 0.084}, "B": {"c": 0.1, "perpendicular to c": 0.076}, "O": {"c": 0.138, "perpendicular to c": 0.082}, "F": {"c": 0.093, "perpendicular to c": 0.185}}}, "ground_state": {"method": "r²SCAN", "program": "dft", "energy_above_hull_meV_per_atom": 0, "magnetic_order": "none"}, "notes_on_the_results": {"notes": ["The zone's boundary is listed only where a wave doubles the cell. The softest mode there has 31% of its kinetic energy on Zn, 29% on Cd and 24% on O, and moves the atoms mostly perpendicular to c."]}, "run_times": {"this_property": ["r²SCAN single point (26 atoms, 72 k-points): 19 s on 4 vCPUs (AMD EPYC).", "r²SCAN single point, 65 runs: from 12 s (26 atoms, 72 k-points) to 38 s (52 atoms, 36 k-points) on 16 vCPUs (AMD EPYC), summing to 28 min.", "r²SCAN DFPT permittivity and Born charges with their ground state (26 atoms, 48 k-points, further k-points of its own for the field's response): 21 s on 16 vCPUs (AMD EPYC).", "phonopy, phonon spectrum and thermal properties from given force constants (26 atoms): 7 s on 4 vCPUs (AMD EPYC).", "phonopy, phonon density of states from given force constants (26 atoms): 4 s on 4 vCPUs (AMD EPYC).", "phonopy, phonon dispersion from given force constants (26 atoms): 2 s on 4 vCPUs (AMD EPYC).", "Together these used 7.5 vCPU-hours."]}}